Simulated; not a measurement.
{"film": "amorphous InGaZnO₄ of low density (5.53 g/cm³)", "defect": "one added Cl", "series": "Added Cl atoms in amorphous InGaZnO₄ of low density (5.53 g/cm³), from site to site", "method": "Plane-wave PAW DFT in our DFT code, at the one k-point (¼, ¼, ¼) and at the film's own fixed lattice. r²SCAN found the structures, with the middle of a smooth cutoff at 330 eV in the searches and then at 540 eV. HSE06, DD-PBE0 and HISS are single points at those structures, at 510 eV. DD-PBE0 has 1/ε∞ = 0.292 of exact exchange, by the film's calculated ε∞, and HISS is a double range-separated hybrid. An even number of electrons was relaxed without spin, and then tested for a lower magnetic state in r²SCAN, but not in the hybrids. \"HSE06, relaxed\" is no single point, but has each structure converged again in HSE06. At each charge DFT relaxed starting structures about the site. Where a first round of those gave a form of the wanted sort, with an even number of electrons, a learned potential proposed more. The lowest form of that sort was taken, which needn't be the lowest in the cell. Where hops were searched, it then settled, step by step, into any lower minimum that it reaches with its charge kept, either over less than 0.2 eV or, if that minimum is no hop away, by a way no higher than its lowest hop. The film wasn't annealed about it. Only the ion Cl⁻ was searched, between the film's atoms or in the place of an O that it pushes out. The first starts lay within about 3.5 Å of the chosen O, and were followed wherever they relaxed to. A formation energy has the Fermi level at the same method's conduction edge, counts Cl from ½Cl₂ at rest, and has Kumagai and Oba's correction for a charge's images. The edges are from a 2×2×2 mesh through Γ. Electrons that spread over more than a quarter of the atoms are the band's, and give no value. Atoms' charges and spins, lengths and harmonic wavenumbers are r²SCAN's, the last with all but the defect's own atoms held. A free energy adds the ideal gases, those atoms' modes and an O₂'s spin states, less the chosen O's three modes for each O of the film that those atoms include or replace, and no other change in the film's vibrations or edges. To see whether the glass itself had relaxed, each of r²SCAN's forms was undone and relaxed, which can miss a gain. A form one hop away wasn't, and may include one. It's the end of a hop that was recorded, and others may end lower. In, Ga and Zn count as bonded to O, F or N within 2.65, 2.35 and 2.5 Å, and to Cl within 0.35 more. Two anions are bonded within 2.1 Å, or 2.3 with Cl. A metal's count of O leaves out an added O₂. Its bond to O is broken or made if it passes that length by 0.15 Å on both sides. Coordinates are in Å from the middle of the defect's anions, or from the O that has most of a lone hole, as are a form's distances to the chosen site and to other forms. The film's change leaves out any atom that is added or taken out, with its bonds.", "film's_making": "The film is modelled by 8 cubic, periodic and stoichiometric cells of 168 atoms, with no surface and no hydrogen of their own. A learned potential cooled each from a melt, at 10 K/ps from 1,900 to 700 K, in a swollen box that it then released, which left it less dense, with wider voids. r²SCAN relaxed the cells to zero pressure, though a cube keeps a shear stress of about 1 GPa, and aged them: it put a vacancy (neutral, and +2) or a proton at each O, or a hydride beside each metal atom, relaxed, undid that and relaxed again, and kept any form that was over 0.04 eV lower with no O–O or metal–metal bond. A wider search can still find lower ones. A sputtered or ALD film isn't made so, and its structure may differ.", "known_errors": "At 30 sites of ten such defects in three compositions, r²SCAN's search was repeated with up to twice the starts and other random shakes. Of their 55 forms, 51 kept their energy within 0.05 eV. The other four differed by 0.3 to 0.5 eV (20 to 35% of r²SCAN's mean gap), two each way, so a search can miss a lower form. In cells four times as large, relaxed again in r²SCAN at the lower cutoff and with no new search, 55 formation energies moved by 0.13 eV, and 39 levels by 0.12 (root mean squares; both about 9% of that gap). Those of charged added O, of two holes and of two trapped electrons moved by up to 0.5. At the same structures, 16 r²SCAN levels differed in VASP by 0.04 eV, and 47 formation energies by 0.08 (root mean squares; 3 and 6% of that gap).", "lab_check": "No energy or level of this defect in an amorphous film was compared with a measurement, so those and their trends with composition are unchecked. In crystals, the enthalpies of making ZnCl₂, GaCl₃ and InCl₃ from their metals' oxides and Cl₂, with O₂ given off, were compared with measured ones, at 298 K and with r²SCAN's harmonic modes. HSE06's were 0.06 eV off for each Cl (a root mean square; 25% of these small enthalpies), within our bar of 0.2 eV, r²SCAN's 28%, DD-PBE0's 24% and HISS's 9%. HSE06's changes between metals were off by 12% of the measured changes, within our bar of 50%. None has dispersion, which would lower these open crystals, so errors may cancel there. HSE06's gap of amorphous InGaZnO₄ is 21% under measured ones, and DD-PBE0's and HISS's are 8 to 9% over.", "cell": {"atoms": "In24 Ga24 Zn24 O96", "side_Å": 13.16, "film's_density_g/cm³": 5.53}, "site": "cell 4, site 130, an O that was chosen at random, apart from its cell's others", "cell's_gap_eV": {"r²SCAN": 1.46, "HSE06": 2.6, "DD-PBE0": 3.71, "HISS": 3.5, "HSE06, relaxed": 2.68}, "calculated_static_permittivity_in_the_correction": 11.0, "charges": [{"charge": "−1", "starting_structures": "45", "it_is": "a chloride ion", "its_anions": [{"atom": "Cl", "its_metals_(and_how_many_O_each_has)": "Ga at 2.45 Å (4 O), In at 2.65 Å (5 O), In at 2.98 Å (5 O)", "Bader_charge_e": -0.68}], "from_the_chosen_site_Å": 4.3, "film's_change": {"furthest_move": "Zn by 0.78 Å", "move_over_0.5_Å": "2 Zn", "bonds_broken": "2 Zn–O", "bonds_made": "1 Zn–O"}, "atoms_within_3.5_Å_xyz": "Cl 0.00 0.00 0.00; Ga 1.21 2.00 -0.72; In -0.94 1.88 1.61; In 1.02 -2.56 1.13; O 2.71 0.96 -0.98; O -0.24 2.40 -1.86; O 0.89 2.76 0.99; O -2.75 -0.60 -1.33; O 2.66 -1.51 0.57; O -2.34 0.46 2.00; O -0.95 -3.00 0.32; Ga 2.94 -0.86 -1.18; Ga -2.32 -2.38 -0.95", "its_own_atoms'_wavenumbers_cm⁻¹": [227, 200, 139], "formation_energy_eV": {"r²SCAN": -1.49, "HSE06": -1.32, "DD-PBE0": -1.81, "HISS": -1.67, "HSE06, relaxed": -1.35}, "of_which_the_images'_correction_in_r²SCAN_eV": 0.12, "to_add_for_a_free_energy_eV": {"against": "1 bar of Cl₂", "100 °C": 0.34}}], "note_on_the_runs": "A run of rough relaxations has up to four, with the time of all and the steps of the longest.", "run_times": ["rough r²SCAN relaxations of a search, in our DFT code, 13 runs (168 to 169 atoms): 53 to 1,341 s each on 4 vCPUs (AMD EPYC, Intel Xeon).", "relaxations with a learned potential, and not DFT (169 atoms): 7 s on one shared H100.", "r²SCAN relaxation and single point, in our DFT code, 2 runs (168 to 169 atoms): 310 to 580 s each on 8 vCPUs (AMD EPYC, Intel Xeon).", "single points in HSE06, DD-PBE0, HISS, with the search for lower states, in our DFT code (169 atoms): 73 s on one H100.", "HSE06 relaxation and single point, in our DFT code (169 atoms): 24 s on one H100.", "r²SCAN force constants by finite differences, in our DFT code, 2 runs (168 to 169 atoms): 245 to 325 s each on 8 vCPUs (AMD EPYC).", "the molecule Cl₂ in each method, with its modes, in our DFT code (2 atoms): 701 s on 8 vCPUs (Intel Xeon).", "rough r²SCAN relaxations of a search, in our DFT code (168 atoms): 70 s on 8 vCPUs (AMD EPYC).", "single points in HSE06, DD-PBE0, HISS, with the search for lower states, in our DFT code (168 atoms): 48 s on one H200.", "HSE06 relaxation and single point, in our DFT code (168 atoms): 26 s on one H200.", "single points in r²SCAN, HSE06, DD-PBE0, HISS, with the search for lower states, in our DFT code (168 atoms): 142 s on one H200.", "single points in HSE06, with the search for lower states, in our DFT code (168 atoms): 42 s on one H200."]}